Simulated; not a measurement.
{"formula": "Zr6PtZn", "space_group": "I4/mmm", "property": "orbital make-up of the electronic states", "method": {"name": "r²SCAN, with Löwdin's projections of the states", "program": "our DFT code", "known_error": "In our tests on 61 crystals, our DFT code and VASP agreed within 0.05 eV on a centre and 1 point on a share nine times in ten, but another choice of orbitals often changes a share by 10 to 60% of itself, and typically moves a centre by 0.1 eV, or by 0.3 for an early metal's d and 0.7 for a metal's p."}, "notes": ["Our DFT code projects the states on free atoms' orbitals, made orthogonal by Löwdin's method, and our own script averages over energy, so counts and shares are approximate.", "A shell's centre is the mean energy of the middle 80% of its filled states, over all its element's atoms, and its marks are the means around their 10% and 90% points. Its count includes its share of the bonds, so a formally empty shell has one too.", "In our tests against measurement (in arXiv:1505.05245 and arXiv:2007.11150), r²SCAN put the d states of Zn and Cd 1.6 to 3.2 eV too high.", "Energies are from the Fermi level, and states are counted down to −12 eV, or −17 for Zr 4d and Zn 3d. A shell may have gaps between its marks, so its centre is a mean and needn't be a level. Weight in a distant band can pull a mark far out, and the centre too.", "Densities of states are of both spins, and are converged to about 5%, except beside narrow peaks and in dips. Those at the Fermi level are averaged over about 0.1 eV, so beside a steep edge they take in its tail.", "The rest of the states lies in shells that aren't named, such as most elements' outer s, or in no orbital, as between the atoms. Most metals' empty p shells aren't projected on, so their neighbours' counts and shares take in part of that weight.", "These states are calculated without spin–orbit coupling, which would split Pt 5d."], "structure": {"cell": {"a": 4.521, "c": 16.362}, "sites": [["Zr", "4e", 0, 0, 0.2509], ["Zr", "8g", 0, 0.5, 0.1123], ["Pt", "2a", 0, 0, 0], ["Zn", "2b", 0, 0, 0.5]], "relaxed_in": "r²SCAN", "starting_structure": "a calculated one from the Alexandria database"}, "values": {"filled_shells": {"Zr 4d": {"electrons_per_atom": 3.1, "centre_eV": -1.56, "lower_mark_eV": -3.9, "upper_mark_eV": -0.3}, "Pt 5d": {"electrons_per_atom": 9.0, "centre_eV": -3.89, "lower_mark_eV": -4.5, "upper_mark_eV": -2.1}, "Zn 3d": {"electrons_per_atom": 9.9, "centre_eV": -7.49, "lower_mark_eV": -7.5, "upper_mark_eV": -7.4}}, "states_at_the_fermi_level_per_eV_per_atom": 0.71, "mean_states_per_eV_per_atom_in_ranges_from_the_fermi_level": {"−1.5 to 0 eV": 1.02, "−0.3 to 0 eV": 0.86, "0 to 0.3 eV": 0.86, "0 to 1.5 eV": 1.06}, "shares_at_the_fermi_level_percent": {"Zr 4d": 75, "Pt 5d": 4, "the rest": 21}, "states_at_the_fermi_level_per_eV_per_atom_of_its_element": {"Zr 4d": 0.7, "Pt 5d": 0.21, "Zn 3d": 0.012}}, "ground_state": {"method": "r²SCAN", "program": "our DFT code", "energy_above_hull_meV_per_atom": 57, "magnetic_order": "none"}, "notes_on_the_results": {"notes": ["Within 1.5 eV of the Fermi level the density of states, per eV and atom and averaged over about 0.1 eV, is highest (1.48) at +1.00 eV. Within 1.5 eV of the Fermi level it is lowest (0.71) at the Fermi level."]}, "run_times": {"this_property": ["Our DFT code, r²SCAN single point with density of states (8 atoms, 8×8×8 k-mesh, 15×15×15 k-mesh for the density of states): 19 s on 16 vCPUs (AMD EPYC)."]}}